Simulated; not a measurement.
{"formula": "AcAg2BS4", "space_group": "I222", "property": "spin–orbit splittings at the band edges", "method": {"name": "r²SCAN with spin–orbit coupling", "program": "dft", "known_error": "In our tests on 11 semiconductors with no atom heavier than tellurium, r²SCAN's split-off energies were typically 5% under the measured ones (in Carrier and Wei, arXiv:cond-mat/0403409), while its gaps are usually too narrow, and its spin splittings have had only one test against measurement (Sakano et al., arXiv:1205.3005)."}, "notes": ["The bands, and so the gap, were made self-consistent with spin–orbit coupling, with no atom moved.", "Coordinates of k are in the reciprocal axes of the conventional cell.", "The remaining notes are on the crystal's structure and ground state.", "r²SCAN puts Cu's and Ag's filled d levels too high, so such a compound's gap is typically 0.6 to 1.1 eV too narrow, and can close."], "structure": {"cell": {"a": 6.583, "b": 6.592, "c": 7.433}, "sites": [["Ag", "4i", 0, 0, 0.2382], ["Ac", "2b", 0.5, 0, 0], ["B", "2d", 0, 0.5, 0], ["S", "8k", 0.1742, 0.3272, 0.1436]], "relaxed_in": "r²SCAN", "starting_structure": "a calculated one from the Alexandria database"}, "values": {"r²SCAN_gap_without_the_coupling_eV": 1.01, "r²SCAN_gap_with_the_coupling_eV": 1.02, "valence_top_at": "zone-boundary point k = (0, 0, 1)", "conduction_bottom_at": "zone-boundary point k = (0, 0, 1)", "valence_spin_splitting_meV": 0, "valence_spin_splitting_coefficient_α_eV_Å": 0.06, "conduction_spin_splitting_meV": 2, "conduction_spin_splitting_coefficient_α_eV_Å": 0.09}, "ground_state": {"method": "r²SCAN", "program": "dft", "energy_above_hull_meV_per_atom": 22, "magnetic_order": "none"}, "notes_on_the_results": {"notes": ["Without the coupling, neither edge is a threefold level that lies clear of the other bands, so no split-off energy is given.", "Spins at the valence edge: the band's two branches lie within 1 meV of each other. Near the zone-boundary point k = (0, 0, 1) they part by 2αk, with a linear coefficient α of 0.06 eV Å along [0 1 0], under 0.05 along [1 0 0], and next to nothing at right angles to both. The spins point towards the point or away from it, in a radial pattern, one way where k lies along [0 1 0] and the other way where it lies across that. Their component along any one axis makes up at most 57% of their squared length, with each direction of k weighted by its splitting squared. Rashba's pattern makes up 0% of the spins' squared length, with the same weights.", "Spins at the conduction edge: the band's two branches lie 1.8 meV apart. The edge lies 0.010 Å⁻¹ from the zone-boundary point k = (0, 0, 1), where time reversal makes them meet, and under 1 meV lower than the band there. Near that point they part by 2αk, with a linear coefficient α of 0.09 eV Å along [0 1 0], 0.07 along [1 0 0], and next to nothing at right angles to both. The spins turn the opposite way to k as k goes round the point, in Dresselhaus's pattern. Their component along any one axis makes up at most 60% of their squared length, with each direction of k weighted by its splitting squared. Rashba's pattern makes up 0% of the spins' squared length, with the same weights."]}, "run_times": {"this_property": ["r²SCAN+SOC single point with band energies (8 atoms, 4×4×4 k-mesh, with a search for the band edges over many further k-points): 48 s on 16 vCPUs (Intel Xeon)."]}}